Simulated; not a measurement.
{"formula": "NiPd5Zn2", "space_group": "Pbam", "property": "magnetocrystalline anisotropy and orbital moments", "method": {"name": "r²SCAN with spin–orbit coupling, in the projected form, by second variation, summed by tetrahedra, without the spins' canting", "program": "dft", "known_error": "On 20 ferromagnetic metals in our tests, given their measured structures and orders, it had the measured easy direction for 16 and the anisotropy constant within a factor of two for 10, but another order can reverse its sign. r²SCAN has no unique form for spins that can tilt. On 60 random magnets with small cells, in the DFT code but with smearing, older PAW data and coarser k-meshes, the spin–orbit part in its multicollinear form, which we trust less, differed from the projected form's by a median of 21%, and had the other sign for 6."}, "notes": ["The anisotropy is for 0 K, and includes the dipolar energy. We haven't tested the orbital moments against measurements.", "An element's sites are numbered as they come in the structure.", "The remaining notes are on the crystal's structure and ground state.", "r²SCAN can give a metal moments that are too large, or that the real one lacks, and can choose the wrong order."], "caution": "Some of these results are doubtful; see the notes after them.", "values": {"anisotropy_constant_MJ_per_m3": 0.026, "anisotropy_energy_meV_per_magnetic_atom": 0.019, "easy_axis": "c", "hard_axis": "a", "direction_is_clear_of_the_k_point_error": false, "spin_magnetisation_T": 0.17, "orbital_moments_μB": {"spins along c": {"Ni": 0.076, "Pd1": 0.006, "Pd2": 0.013, "Pd3": 0.008}, "spins along b": {"Ni": 0.073, "Pd1": 0.007, "Pd2": 0.008, "Pd3": 0.007}}}, "structure": {"cell": {"a": 5.301, "b": 10.238, "c": 4.148}, "sites": [["Ni", "2a", 0, 0, 0], ["Pd", "2c", 0, 0.5, 0], ["Pd", "4g", 0.1255, 0.235, 0], ["Pd", "4h", 0.1711, 0.8863, 0.5], ["Zn", "4h", 0.1641, 0.6298, 0.5]], "relaxed_in": "r²SCAN", "starting_structure": "a calculated one from the Alexandria database"}, "ground_state": {"method": "r²SCAN", "program": "dft", "energy_above_hull_meV_per_atom": 44, "magnetic_order": "ferromagnetic"}, "notes_on_the_results": {"notes": ["Spin–orbit coupling is added to the collinear state by second variation. In r²SCAN the spin moments within atomic spheres are Ni 1.21, Pd1 0.06, Pd2 0.11, Pd3 0.11 μB.", "The easiest direction comes out as c. Spins along b cost 0.0185 meV per magnetic atom more, and along a, the hardest, 0.2146. The barrier between the first two is K = 0.0263 MJ/m³, to within about 0.0267 from the k-points and how they are summed. K is too near its error, so which direction is easier isn't settled.", "In meV per magnetic atom, the energy along b less that along c is made of +0.0123 from spin–orbit coupling in second variation with smearing, +0.0057 from removing the smearing and +0.0005 from the dipolar fields between the atoms (without a sample's shape). Half the change in each element's spin–orbit energy is Ni +0.0246, Pd −0.0039, Zn −0.0011. That splits what two elements cause together equally between them, and would add up to the first part if second order were exact. Here the shares add up to +0.0196, which is far from it, so they are at best a rough guide to which element causes the anisotropy.", "Orbital moments are means over a site's atoms, projected on orthogonalised (Löwdin) atomic orbitals, in second variation, and positive where parallel to the atom's spin.", "The anisotropy field 2|K|/M would be 0.389 T and the hardness 1.07, but no field, magnetic hardness or energy product is given as a value, since K's sign isn't settled.", "The dipolar part is summed over the spin density of the run without spin–orbit coupling. It leaves out each atom's field on itself, taking an atom to be all the points that lie nearest to it. With touching spheres as the atoms, it would be +0.0004 meV per magnetic atom, in place of +0.0005.", "In its projected form, r²SCAN sees the spin density only along the direction that is being tested, so a tilt of the spins away from that direction has no exchange field. Symmetry lets the spins cant when they lie along some of these directions. The projected form leaves out the energy of that canting, which can exceed the whole anisotropy, and reverse its sign.", "The finest k-mesh has 1,728 points. The directions' energies are summed on it by tetrahedra, which have no smearing but converge more slowly with the k-mesh. The density, the spin and orbital moments and the elements' shares have a Gaussian smearing of 0.1 eV. The PAW data and the cutoff, of 528 eV, are the defaults of the DFT code."]}, "run_times": {"this_property": ["r²SCAN single point (16 atoms, 216 k-points, spin-polarised): 40 s on 8 vCPUs (Intel Xeon).", "NumPy and SciPy, dipolar sum over the spin density: 5 s on 8 vCPUs (Intel Xeon).", "r²SCAN single point with force-theorem magnetic anisotropy, continued from the converged state (16 atoms, 216 k-points, 1,728-point k-mesh for the non-self-consistent bands, spin-polarised): 5.3 min on 8 vCPUs (Intel Xeon).", "Together these used 48 vCPU-minutes."]}}